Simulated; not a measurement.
{"series": "Core levels after adsorption of OHx on bare GaAs(110)", "what_changes": "the number of H", "about": "These values are gathered from the members' own records, and the series may have further members that aren't given here. A pair of members is compared in the methods that have both. The methods disagree on it if two put it in opposite orders, each by more than any stated margin, and it's otherwise too close to tell if one is within that margin. Signs are counted likewise. A percentage is null where the mean size is within the margin. Agreement between methods doesn't show that they're right.", "quantities": [{"quantity": "O 1s binding energy from the clean face's vacuum level, in eV", "methods_and_checks": ["Plane-wave PAW DFT in VASP 6.6.1, as the difference of total energies with and without a core hole, corrected on a surface for the hole's periodic images. Each functional takes the same structure, which r²SCAN+rVV10 in our DFT code relaxed, mostly from a learned potential's proposal. Each element's binding energies are tied to one measured line, so the functionals' agreement on their size shows little, and it's their changes between members that test them. The runs have a frozen core, and on our test molecules r²SCAN's 2p shifts of Al, Si, P and S were on average 6 to 7% larger than all-electron PySCF's, by up to 0.6 eV, and some metals' were off by as large a share or more. A small shift whose initial- and final-state parts nearly cancel can be off by a larger one. A member with unlike atoms of an element gives the sort that its note names. Unless the quantity names an element, that atom can be of another element from one member to the next, as the one that binds comes first. Outside metals each face has its own zero, its vacuum level, so a change of binding energy between faces includes that of their potentials, and spectra wouldn't show it as it stands. Members can differ in their site and coverage, and their own records have the known errors."], "members": [{"member": "O", "note": "1s of O, bonded to Ga and As of the surface; its sort is unchecked against measurements", "r²SCAN": 534.79, "HSE06": 534.68, "PBEsol": 534.92}, {"member": "H2O", "note": "1s of O in H2O, bonded to 2 H, and to Ga of the surface; its sort is unchecked against measurements", "r²SCAN": 538.59, "HSE06": 538.57, "PBEsol": 538.41}], "agreement": {"margin": 0.1, "all methods": {"on_each_member's_sign": {"agree": 2, "disagree": 0}, "on_each_pair's_order": {"agree": 1, "disagree": 0}}, "HSE06 against r²SCAN": {"on_each_member's_sign": {"agree": 2, "disagree": 0}, "on_each_pair's_order": {"agree": 1, "disagree": 0}, "mean_difference": -0.065, "mean_absolute_difference_as_percent_of_the_mean_size": 0.0, "mean_absolute_difference_in_changes_between_members_as_percent_of_their_mean_size": 2.4}, "PBEsol against r²SCAN": {"on_each_member's_sign": {"agree": 2, "disagree": 0}, "on_each_pair's_order": {"agree": 1, "disagree": 0}, "mean_difference": -0.025, "mean_absolute_difference_as_percent_of_the_mean_size": 0.0, "mean_absolute_difference_in_changes_between_members_as_percent_of_their_mean_size": 8.2}}}, {"quantity": "shift from the substrate's own line, of a surface atom that the species has changed, in eV", "methods_and_checks": ["Plane-wave PAW DFT in VASP 6.6.1, as the difference of total energies with and without a core hole, corrected on a surface for the hole's periodic images. Each functional takes the same structure, which r²SCAN+rVV10 in our DFT code relaxed, mostly from a learned potential's proposal. Each element's binding energies are tied to one measured line, so the functionals' agreement on their size shows little, and it's their changes between members that test them. The runs have a frozen core, and on our test molecules r²SCAN's 2p shifts of Al, Si, P and S were on average 6 to 7% larger than all-electron PySCF's, by up to 0.6 eV, and some metals' were off by as large a share or more. A small shift whose initial- and final-state parts nearly cancel can be off by a larger one. A member with unlike atoms of an element gives the sort that its note names. Unless the quantity names an element, that atom can be of another element from one member to the next, as the one that binds comes first. Outside metals each face has its own zero, its vacuum level, so a change of binding energy between faces includes that of their potentials, and spectra wouldn't show it as it stands. Members can differ in their site and coverage, and their own records have the known errors."], "members": [{"member": "O", "note": "2p3/2 of surface Ga bonded to 2 As, and to O of the species; its sort is unchecked against measurements", "r²SCAN": 0.31, "HSE06": 0.33, "PBEsol": 0.28}, {"member": "H2O", "note": "2p3/2 of surface Ga bonded to 3 As, and to O of the species; its sort is unchecked against measurements", "r²SCAN": 0.21, "HSE06": 0.22, "PBEsol": 0.19}], "agreement": {"margin": 0.1, "all methods": {"on_each_member's_sign": {"agree": 2, "disagree": 0}, "on_each_pair's_order": {"agree": 0, "disagree": 0, "too_close_to_tell": 1}}, "HSE06 against r²SCAN": {"on_each_member's_sign": {"agree": 2, "disagree": 0}, "on_each_pair's_order": {"agree": 0, "disagree": 0, "too_close_to_tell": 1}, "mean_difference": 0.015, "mean_absolute_difference_as_percent_of_the_mean_size": 5.8, "mean_absolute_difference_in_changes_between_members_as_percent_of_their_mean_size": null}, "PBEsol against r²SCAN": {"on_each_member's_sign": {"agree": 2, "disagree": 0}, "on_each_pair's_order": {"agree": 0, "disagree": 0, "too_close_to_tell": 1}, "mean_difference": -0.025, "mean_absolute_difference_as_percent_of_the_mean_size": 9.6, "mean_absolute_difference_in_changes_between_members_as_percent_of_their_mean_size": null}}}]}